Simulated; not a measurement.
{"subject": "Diffusion of one Ti adatom on Co(0001) under 3% of biaxial compression", "series": ["Adatoms on Co(0001) under 3% of biaxial compression, in which the adatom changes", "Ti adatoms on Co(0001), under strain, in which the biaxial strain changes"], "substrate": "The cell has Co₆₄ and one adatom, in 9.76 × 9.76 Å at 60°, and is 22.0 Å high. It was cut from the hcp crystal (a = 2.516 Å in RPBE, and r²SCAN+rVV10's c/a of 1.626), with close-packed rows along x, and its lowest 32 atoms are held. In RPBE the slab's moments of over 0.3 μB are all parallel. The clean slab was relaxed in each semilocal method, also from one random shake, which found nothing lower by over 0.02 eV. No other reconstruction was tried, whatever the real face does.", "method": {"RPBE": "Plane-wave PAW in the DFT code, with a cutoff of 420 eV (the middle of a smooth one), 3 × 3 k-points centred on Γ, Gaussian smearing of 0.15 eV extrapolated to zero, and a dipole correction. Spin is collinear, with a free moment. Each site and saddle is converged to 0.03 eV/Å on DFT's own forces, and each saddle's DFT curvature along its path is negative or nearly zero, unless a doubt says otherwise. Forces had an SCF tolerance of 1e-6 eV an atom, which is looser than the default. Each energy had the default, and the program's search for lower electronic states. In a magnetic slab that search keeps the order of the slab's moments.", "r²SCAN+rVV10": "Converged in the same way at its own lattice constant (-2.1%), with a cutoff of 510 eV. Its points began at RPBE's, and it had no search of its own for other sites or paths.", "search": "The learned potential PET-OMat-S v1.0.0, corrected to this case's 10 RPBE points, proposed the structures. From 6 unlike places it found 2 sites and traced 2 paths between sites, and 6 exchanges with one surface atom, of which DFT followed the lowest if it came within about 0.6 eV of the hops. Every energy here is DFT's, but which sites a saddle joins, and the stability of each point in other directions, rest on that corrected potential. An exchange that DFT didn't follow can still end far below the adatom's lowest site.", "left_out": "The energies have no zero-point or thermal part, and no spin–orbit coupling. The cell is neutral, and the surface has no defects but those named."}, "known_errors": ["No measurement on a strained, capped, alloyed or partly covered metal was compared. Against 87 measured barriers on flat faces, mostly of metals, r²SCAN+rVV10's median error is 26% (0.08 eV), more often too high than too low, which misses our mark of 20%. Between cases that share an adatom or a substrate and differ by over 0.1 eV, it has the right order in 169 of 186 pairs, with a mean error of 47% of the mean difference. The measurements have errors too, and those of different laboratories sometimes differ severalfold. On the 67 that all three have, the median errors are 25% in r²SCAN+rVV10, 26% in PBEsol and 19% in RPBE.", "Against 26 measured adsorption energies of metal atoms, nearly all on metals, r²SCAN+rVV10's median error is 26% (0.53 eV; always guessing the measured median gives 15%), and it binds too strongly in 21. That misses our mark of 10%.", "A harder search from other starts, begun on another potential, was made for 24 random cases of this sort. It changed none of 31 barriers by over 0.03 eV, and 2 more had a value in only one of the searches. Rearranged structures are only met by chance, and it met one over 0.1 eV below the usual search's lowest in 1 of those cases. In one its lowest site was 1.6 eV (20%) higher.", "In 15 random cases on flat metals, two more layers with a finer k-mesh and more vacuum changed barriers by a mean of 0.01 eV (2% of their mean size) and at most 0.03 eV, and adsorption energies by a mean of 0.04 eV (1% or less of their mean size) and at most 0.14 eV. In 1 case the larger cell gave no barrier. In one more the two cells' lowest sites were unlike structures, 2.8 eV apart.", "In 11 random cases on flat metals, a wider cell changed barriers by a mean of 0.01 eV (3% of their mean size) and at most 0.07 eV, and adsorption energies by a mean of 0.04 eV (1% of their mean size) and at most 0.11 eV. In one more the two cells' lowest sites were unlike structures, 1.1 eV apart."], "meanings": "An adsorption energy is from the clean slab and the free atom, and is negative where the atom binds. A barrier for hopping is the highest saddle on the lowest route that was found from the adatom's lowest site to a copy of it, less that site's energy. A structure counts as rearranged, and not as a site, if an atom of the slab has left its place, or if the adatom lies over 2 Å below where it would touch the slab from above (by covalent radii).", "energies_eV": {"barrier for hopping, in the easiest direction": {"RPBE": 0.16, "r²SCAN+rVV10": 0.084}, "adsorption energy": {"RPBE": -4.753, "r²SCAN+rVV10": -4.956}}, "rates_per_second": {"about": "At 25, 100, 250 and 400 °C, for crossing one copy of that saddle from the site that its barrier counts from, by transition-state theory with no tunnelling or recrossing. Every method takes RPBE's prefactors, which treat the adatom alone, on a held slab, as a quantum harmonic oscillator. The prefactors haven't been checked against measurements, and an error of 0.1 eV in a barrier changes a rate 49-fold at 25 °C and 5.6-fold at 400 °C.", "hopping, in the easiest direction": {"prefactor": "2.8e12, 2.8e12, 2.8e12, 2.8e12 (from vibrations of 2.6, 2.6 and 7.7 THz at the site, and 2.5 and 7.5 THz across the saddle)", "note": "The barrier is under 3 kT from 100 °C in r²SCAN+rVV10, and from 400 °C in RPBE. The motion is then no longer by separate hops, and the rate is only a scale.", "RPBE": "5.5e9, 1.9e10, 8.0e10, 1.8e11", "r²SCAN+rVV10": "1.1e11, 2.0e11, 4.3e11, 6.5e11"}}, "routes_in_RPBE": {"barrier for hopping, in the easiest direction": "Routes of this height span the whole plane. On the corrected potential one of them has 2 moves, of 1.4 and 1.4 Å, and advances by (2.4, 0.0) Å."}, "sites_and_saddles_in_RPBE": {"lowest site": {"place": "an hcp hollow (above an atom of the second layer)", "nearest_neighbours_A": "3 Co at 2.26", "height_over_the_clean_slab's_outermost_atom_A": 1.73, "most_displaced_atom_of_the_slab": "Co, by 0.05 Å", "adatom's_Bader_charge_e": 0.97, "adatom's_Hirshfeld_moment_muB_along_the_top_layer's": -1.09, "change_in_the_work_function_eV": -1.19, "atoms_around_the_adatom_A": "Ti 0.00 0.00 0.00; Co 1.26 -0.73 -1.73; Co 0.00 1.46 -1.73; Co -1.26 -0.73 -1.73; Co 2.43 1.40 -1.70; Co -2.43 1.40 -1.70; Co 0.00 -2.80 -1.70; Co 0.00 0.00 -3.74; Co 1.22 3.52 -1.73; Co 3.66 -0.70 -1.73; Co -1.22 3.52 -1.73; Co 2.44 -2.82 -1.73; Co -3.66 -0.70 -1.73; Co -2.44 -2.82 -1.73"}, "saddle of the hop": {"energy_over_the_lowest_site_eV": 0.16, "place": "0.3 Å from an fcc hollow (above no atom of the second layer)", "nearest_neighbours_A": "1 Co at 2.22, 1 Co at 2.23, 1 Co at 2.42", "height_over_the_clean_slab's_outermost_atom_A": 1.77, "most_displaced_atom_of_the_slab": "Co, by 0.05 Å", "adatom's_Bader_charge_e": 0.97, "adatom's_Hirshfeld_moment_muB_along_the_top_layer's": -1.17, "change_in_the_work_function_eV": -1.22, "adatom's_rough_share_of_the_motion_along_the_path": 0.93, "atoms_around_the_adatom_A": "Ti 0.00 0.00 0.00; Co -1.00 0.87 -1.78; Co 0.27 -1.32 -1.78; Co 1.49 0.84 -1.72; Co -2.18 -1.27 -1.72; Co 0.26 2.94 -1.74; Co 2.69 -1.28 -1.74; Co -3.40 0.83 -1.77; Co -0.97 -3.39 -1.77; Co -0.97 -0.58 -3.78; Co -2.19 2.95 -1.78; Co 0.26 1.54 -3.78; Co 1.48 -0.57 -3.78; Co 1.48 -3.39 -1.78"}, "other site 1": {"energy_over_the_lowest_site_eV": 0.155, "place": "an fcc hollow (above no atom of the second layer)", "nearest_neighbours_A": "3 Co at 2.28", "height_over_the_clean_slab's_outermost_atom_A": 1.78, "most_displaced_atom_of_the_slab": "Co, by 0.04 Å", "adatom's_Bader_charge_e": 0.97, "adatom's_Hirshfeld_moment_muB_along_the_top_layer's": -1.17, "change_in_the_work_function_eV": -1.23, "atoms_around_the_adatom_A": "Ti 0.00 0.00 0.00; Co -1.24 0.72 -1.76; Co 0.01 -1.44 -1.76; Co 1.26 0.72 -1.76; Co -2.43 -1.40 -1.74; Co 0.01 2.81 -1.74; Co 2.44 -1.40 -1.74; Co -1.21 -0.70 -3.79; Co 0.01 1.41 -3.79; Co 1.23 -0.70 -3.79; Co -3.65 0.70 -1.78; Co -1.21 -3.52 -1.78; Co -2.43 2.82 -1.78; Co 1.23 -3.52 -1.78; Co 2.44 2.82 -1.78; Co 3.67 0.70 -1.78"}}, "clean_surface": {"work_function_eV": {"RPBE": 4.9, "r²SCAN+rVV10": 5.22}, "top_layer's_d_band_centre_from_the_Fermi_level_eV": {"RPBE": {"Co": -1.43}}, "largest_Hirshfeld_moment_of_an_atom_muB": {"RPBE": 1.69, "r²SCAN+rVV10": 1.81}}, "free_atom": {"moment_muB": {"RPBE": 3.7, "r²SCAN+rVV10": 4.0}, "note": "Each is that method's lowest state, while the real atom has 2 unpaired electrons (by ASE's table)."}, "run_times": ["r²SCAN+rVV10 relaxation of a bulk metal in the DFT code (2 atoms): 14 s on 8 vCPUs (AMD EPYC).", "r²SCAN+rVV10 relaxation of a clean slab (64 atoms): 282 s on 16 vCPUs (AMD EPYC).", "RPBE relaxation of a bulk metal in the DFT code (2 atoms): 13 s on 8 vCPUs (AMD EPYC).", "RPBE relaxation of a clean slab, 2 runs (64 atoms): 45 to 402 s each on 16 vCPUs (Intel Xeon, Intel Xeon 6975P-C).", "search for sites and paths on the learned potential PET-OMat-S v1.0.0 (65 atoms): 185 s on 8 vCPUs (Intel Xeon).", "RPBE single points that steer the search in the DFT code, 2 runs (65 atoms): 13 to 18 s each on one H100.", "search for sites and paths on the learned potential PET-OMat-S v1.0.0, corrected to the DFT points so far, 3 runs (65 atoms): 63 to 446 s each on 8 vCPUs (AMD EPYC, Intel Xeon).", "RPBE points that settle a minimum, and its search for lower states, in the DFT code, 2 runs (65 atoms): 37 to 49 s each on one H100.", "RPBE points that settle a saddle, and its search for lower states, in the DFT code (65 atoms): 47 s on one H100.", "RPBE single point of a clean slab, with the search for lower states, in the DFT code (64 atoms): 152 s on 16 vCPUs (AMD EPYC).", "RPBE states of a free atom in the DFT code (1 atoms): 65 s on 8 vCPUs (AMD EPYC).", "RPBE single points for the adatom's vibrations in the DFT code, 2 runs (65 atoms): 24 to 27 s each on one H100.", "r²SCAN+rVV10 single point of a clean slab, with the search for lower states, in the DFT code (64 atoms): 862 s on 16 vCPUs (Intel Xeon).", "r²SCAN+rVV10 states of a free atom in the DFT code (1 atoms): 75 s on 8 vCPUs (AMD EPYC).", "r²SCAN+rVV10 points that settle a minimum, and its search for lower states, in the DFT code, 2 runs (65 atoms): 38 to 48 s each on one H100.", "r²SCAN+rVV10 points that settle a saddle, and its search for lower states, in the DFT code (65 atoms): 98 s on one H100."]}